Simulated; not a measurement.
{"formula": "Sc2Fe3Co", "space_group": "P6_3/mmc", "property": "plasma frequency and Fermi velocity", "method": {"name": "r²SCAN", "program": "The DFT code and BoltzTraP2 26.3.1", "known_error": "In our tests on 28 metals, its plasma frequencies missed the measured ones by 13% in the median and were mostly too high, most of all in the magnets Fe and FeSn, at 1.7 and 2.6 times the measured."}, "notes": ["BoltzTraP2 interpolated the bands from 105 irreducible k-points. The sums over the Fermi surface are at 300 K, without spin–orbit coupling. The plasma frequency is Drude's, unscreened. All electrons are taken to have one mean free path λ, which isn't calculated. Correlations that make electrons heavier are left out.", "These are the figures of the magnetic order that is given, and can change much with that order.", "The remaining notes are on the crystal's structure and ground state.", "r²SCAN puts the magnetic metals Cr, Fe and Co too low in energy beside many of their compounds, so one that has been made can seem unstable, most of all where that element is among its competing phases.", "r²SCAN can give a metal moments that are too large, or that the real one lacks, and can choose the wrong order."], "values": {"plasma_frequency_eV": 2.93, "rms_fermi_velocity_1e5_m_per_s": 3.62, "resistivity_times_mean_free_path_1e-16_ohm_m2": 24.5, "lowest_plasma_frequency_eV": 2.88, "highest_plasma_frequency_eV": 3.02, "resistivity_times_mean_free_path_along_best_axis_1e-16_ohm_m2": 21.1, "resistivity_times_mean_free_path_along_worst_axis_1e-16_ohm_m2": 26.7, "spin_polarisation_of_current_percent": 66}, "structure": {"cell": {"a": 4.997, "c": 8.067}, "sites": [["Sc", "4f", "1/3", "2/3", 0.062], ["Fe", "6h", 0.8329, 0.6658, 0.25], ["Co", "2a", 0, 0, 0]], "relaxed_in": "r²SCAN", "starting_structure": "a calculated one from the Alexandria database"}, "ground_state": {"method": "r²SCAN", "program": "dft", "energy_above_hull_meV_per_atom": 22, "magnetic_order": "ferrimagnetic"}, "notes_on_the_results": {"notes": ["The plasma frequency is 2.88 eV in the ab plane and 3.02 along c, with a root mean square of 2.93.", "The resistivity times λ is 26.7 × 10⁻¹⁶ Ω m² in the ab plane and 21.1 along c, with a harmonic mean of 24.5.", "The mean plasma frequency is 2.67 eV for the majority spin and 1.20 eV for the minority spin, which add in squares. In these sums the two spins have 0.16 and 0.21 states per eV and atom, with root-mean-square velocities of 5.00 and 1.97 × 10⁵ m/s. With one relaxation time, the current's spin polarisation is 66%, in favour of the majority spin.", "The remaining notes are on the crystal's structure and ground state.", "The crystal lies 22 meV per atom above another structure of this formula, one from Alexandria in space group R-3m."]}, "run_times": {"this_property": ["r²SCAN single point with band energies, 3 runs (12 atoms, 600 k-points, spin-polarised): from 17 s (bands at 56 k-points) to 33 s (bands at 320 k-points) on 16 vCPUs, summing to 72 s.", "BoltzTraP2, band interpolation and Boltzmann transport, 2 runs (12 atoms, 14 bands): 7 s (56 irreducible k-points) and 7 s (105 irreducible k-points) on 4 vCPUs (AMD EPYC).", "Together these used 20 vCPU-minutes."]}}